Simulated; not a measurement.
{"formula": "Sc6IrAs2", "space_group": "P-62m", "property": "Mössbauer parameters", "of": {"nucleus": "193Ir"}, "method": {"name": "r²SCAN", "program": "dft", "known_error": "These runs use the DFT code's usual PAW data, as the ground state did."}, "notes": ["The hyperfine field rests on the calculated magnetic order, leaves out its orbital and dipolar parts, which can be as large, and isn't given as a value. It has hardly been tested at this nucleus, and may be several times off.", "Spin–orbit coupling is left out, which can move the gradients at and beside Ir. In our tests it moved some heavy elements' by next to nothing, and Bi's in Bi₂Se₃ by over half.", "The gradients are those of the magnetic state, whose order, uneven filling of the orbitals or slight distortion can give a site a gradient or an asymmetry that the structure's symmetry forbids.", "The remaining notes are on the crystal's structure and ground state.", "r²SCAN can give a metal moments that are too large, or that the real one lacks, and can choose the wrong order."], "values": {"sites": {"Ir": {"isomer_shift_mm_per_s": 2.6, "quadrupole_splitting_mm_per_s": 3.23, "Vzz_1e21_V_per_m2": 20.9, "asymmetry": 0, "Vzz_axis": "along c", "contact_hyperfine_field_T": null}}}, "structure": {"cell": {"a": 7.368, "c": 3.877}, "sites": [["Sc", "3f", 0.4056, 0, 0], ["Sc", "3g", 0.7507, 0, 0.5], ["Ir", "1a", 0, 0, 0], ["As", "2d", "1/3", "2/3", 0.5]], "relaxed_in": "r²SCAN", "starting_structure": "a calculated one from the Alexandria database"}, "ground_state": {"method": "r²SCAN", "program": "dft", "energy_above_hull_meV_per_atom": 33, "magnetic_order": "ferromagnetic"}, "notes_on_the_results": {"notes": ["The parameters are for atoms at rest. Velocities are for the γ ray of 73 keV. The splitting has the sign of eQVzz, for the ground level's tabulated quadrupole moment Q of +751 mb (Stone, IAEA, INDC(NDS)-0833, 2021).", "At Ir the calculation gives a contact hyperfine field of −14.9 T, counted as positive along the crystal's net spin moment.", "By Löwdin's projections in the DFT code, Ir's d orbitals hold 8.09 electrons, and dxy + dx²−y² − (dxz + dyz)/2 − dz² is 0.00, with z along the axis of Vzz. These counts move charge from anions to cations, so they compare only between sites with like neighbours, and to about 0.03 electron. A positive imbalance makes Vzz more positive, but uneven p orbitals, which aren't counted, often outweigh it.", "The isomer shift is against Ir metal, from the density at the nucleus by a straight line that is fitted to the measured shifts of 7 sites. So few sites make the known error itself unsure, and five of them are complex ions, which we calculated in salts of our own choice."]}, "run_times": {"this_property": ["r²SCAN single point with electric field gradients (9 atoms, 2,541 k-points, spin-polarised): 4.0 min on 4 vCPUs (Intel Xeon).", "r²SCAN single point with electric field gradients on a coarser k-mesh as a check (9 atoms, 1,296 k-points, spin-polarised): 2.5 min on 4 vCPUs (Intel Xeon).", "r²SCAN single point (9 atoms, 624 k-points, spin-polarised): 2.1 min on 4 vCPUs (AMD EPYC).", "Together these used 35 vCPU-minutes."]}}